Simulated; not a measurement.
{"step": "NbCp(CO)2* → Nb(CO)2* + (Cp)*", "abbreviations": {"Cp": "cyclopentadienyl, C5H5"}, "face": "NbSi₂(10-12)", "about": "Part of a network of reactions for the thermal atomic layer deposition of NbSi2 on itself. The slab was cut from the crystal at rev-vdW-DF2's lattice (a = 4.810, c = 6.607 Å), and is 7.6 Å thick, with its lowest 52% of atoms held and Si outermost. In rev-vdW-DF2 it had the lowest surface energy, by only 1 to 3%, of 24 endings of 6 low-index faces that aren't polar, each in its smallest cell, at chemical potentials midway between those of the film's equilibria with its two neighbouring solids. In rev-vdW-DF2's tests of this slab with Cl, CO and an adatom, a finer k-mesh than the energies' moved an energy of adsorption by up to 0.006 eV (0.5%), a wider cell (where the site was the same) by 0.01 eV (1.0%), and more held layers by 0.03 eV (2.5%), where the percentages are of those energies' mean size.", "method": "Plane-wave PAW DFT in our DFT code. rev-vdW-DF2 made the structures and vibrations, from starts that learned potentials proposed, and r²SCAN+rVV10, optB88-vdW and RPBE are single points on those structures. optB88-vdW is close kin to rev-vdW-DF2, so their agreement shows little, and RPBE has no dispersion, so it binds large fragments too weakly. A star marks what is adsorbed. Each fragment is alone in its cell on a clean face, where a film that grows is crowded and rough. Energies are electronic, with no zero-point energy unless they say so. The slab is Nb36Si80, with its lowest 60 atoms held, in a cell of 2.05 nm² by 25 Å, with a dipole correction. Its k-mesh is 2×2 shifted for structures and 2×2 shifted for energies, which are extrapolated from a Gaussian smearing of 0.2 eV. Each energy had a search for lower electronic states. rev-vdW-DF2's also tested for a magnet, and the other methods have spin only where it found one. Wavenumbers are with the slab held still, so by the reduced mass the stretch of a bond to one of its atoms is too low, by up to about half where that atom is much the lighter. Reactants and products are each at their lowest found, and apart, from runs that aren't among those timed here. Atoms count as bonded within 1.22 times the sum of their covalent radii plus 0.1 Å, and hollows of different stacking aren't told apart.", "search": "The learned potential PET-MAD began 32 scans, and refined the lowest. Another learned potential climbed from 32 copies of the lowest tops. DFT tried 3 of the lowest paths, and a lower one may exist. Moves between sites and conformers are taken to be faster than the step. One calculator jumped between all these structures, which is the likely cause of any warning on its trajectory's energy.", "known_errors": ["Against 15 barriers of small molecules on Ru, Rh, Ir and NiAl, derived from measurements (three are those of functionals that match molecular beams, one of them RPBE), the mean absolute error was 0.41 eV (46% of the mean size) in rev-vdW-DF2, 0.50 (55%) in r²SCAN+rVV10, 0.35 (39%) in optB88-vdW and 0.16 (18%) in RPBE. On average rev-vdW-DF2 put the 7 from the gas 0.56 eV (77%) too low, the 5 splittings on the surface 0.29 eV (31%) too low and the 3 recombinations 0.28 eV (22%) too high. In rev-vdW-DF2, 29 differences between them of over 0.2 eV (0.87 on average) were 58% off, and 86% had the right sign. So rev-vdW-DF2 missed our pass mark (0.2 eV and 25%, with differences under 50% off and 85% right in sign). RPBE met it. Trends between faces are barely tested. No measured case had a halogen, a precursor or a large ligand, or was on Mo or a silicide.", "In all 26 whole reactions that were checked against tabulated enthalpies (of metal halides, carbonyls and RuO₄), all four methods put the way from the gaseous precursor to the film too far uphill, by a mean 1.6 to 1.9 eV a molecule (47% to 57% of the mean size). Their spread doesn't show this error, and how it's shared among the steps is unknown.", "A random 162 steps were searched again on PET-MAD alone, about three times as hard and from another seed. In rev-vdW-DF2 its top was over 0.1 eV lower (about 14% of a typical barrier) in 24, and that much higher in 11. Only 10 of the lower ones were converged saddles that lead to the products, and those were at most 0.5 eV lower.", "As a test of the program alone, VASP made r²SCAN+rVV10 single points on the same structures for 1099 steps of smaller fragments without spin. Its barriers differed from our DFT code's by a mean 0.004 eV (0.6% of their mean size), and by at most 0.03."], "outcome": "The top is a saddle that was converged on DFT's forces, with a negative curvature along its mode. DFT relaxations from its two sides gave the structures before and after it. Those could stop at 0.05 eV/Å, so either may be a shelf and no true minimum. It's the highest point of a path of several stages, not all of which DFT followed. ", "top_above_the_reactants_eV": {"rev-vdW-DF2": 2.24, "r²SCAN+rVV10": 2.51, "optB88-vdW": 2.2, "RPBE": 1.96, "range": "0.55 eV, 25% of their mean size (0.31 eV without RPBE)"}, "reaction_energy_eV": {"rev-vdW-DF2": 1.07, "r²SCAN+rVV10": 1.18, "optB88-vdW": 1.1, "RPBE": 0.52, "range": "0.66 eV, 68% of their mean size (0.11 eV without RPBE)", "signs": "agree"}, "rates": {"about": "By transition-state theory, at kT/h over the highest in free energy of the top and the two sides, with no tunnelling, diffusion or count of equivalent paths. Where two fragments meet, a constant is per site, and is to be multiplied by both coverages. The adsorbate's atoms vibrate harmonically on a rigid slab, with imaginary modes and those under 50 cm⁻¹ raised to that, which understates the entropy of what is loosely bound.", "°C": [200, 300, 400], "forward": {"rev-vdW-DF2_zero_point_change_to_the_top_eV": -0.07, "rev-vdW-DF2_prefactor_over_the_top_at_300_°C_per_s": "5.4e+14", "log10_rate_constant_per_s": {"rev-vdW-DF2": [-8.6, -4.4, -1.4], "r²SCAN+rVV10": [-11.3, -6.7, -3.4], "optB88-vdW": [-8.0, -3.9, -1.1], "RPBE": [-5.5, -1.9, 0.7], "range": [5.8, 4.8, 4.1], "range_without_RPBE": [3.3, 2.8, 2.3]}}, "backward": {"rev-vdW-DF2_zero_point_change_to_the_top_eV": -0.03, "rev-vdW-DF2_prefactor_over_the_top_at_300_°C_per_s": "2.2e+12", "log10_rate_constant_per_s": {"rev-vdW-DF2": [0.1, 2.3, 3.8], "r²SCAN+rVV10": [-1.5, 0.9, 2.6], "optB88-vdW": [1.0, 3.0, 4.4], "RPBE": [-2.7, 0.0, 1.8], "range": [3.7, 3.0, 2.6], "range_without_RPBE": [2.5, 2.1, 1.8]}}}, "in_rev-vdW-DF2": {"apart": {"NbCp(CO)2*": "Nb to 2 Nb and 1 Si; C to 1 Nb and 1 Si; O to 1 Si; C to 1 Nb and 2 Si", "Nb(CO)2*": "Nb to 2 Nb and 5 Si", "(Cp)*": "C to 1 Nb (×2); C to 1 Si"}, "along_the_path": {"before": {"eV_against_the_top_on_the_structures_mesh": -0.51, "parting_Nb1–C8_Å": 2.52, "bonded": "Nb to 2 Nb and 3 Si; C to 1 Si"}, "top": {"eV_against_the_top_on_the_structures_mesh": 0.0, "parting_Nb1–C8_Å": 2.68, "bonded": "Nb to 2 Nb and 3 Si; C to 1 Si (×2)"}, "after": {"eV_against_the_top_on_the_structures_mesh": -0.07, "parting_Nb1–C8_Å": 2.99, "bonded": "Nb to 2 Nb and 4 Si; C to 1 Si"}}, "at_the_top": {"bonds_to_the_slab_Å": {"Nb1–Si(s)": [2.65, 2.75, 2.76], "Nb1–Nb(s)": [2.89, 2.96], "C8–Si(s)": [2.33], "C10–Si(s)": [2.25]}, "own_bonds_Å": {"C2–C4": 1.41, "C4–C6": 1.4, "Nb1–C8": 2.68, "C6–C8": 1.43, "C2–C10": 1.43, "C8–C10": 1.49, "Nb1–C12": 2.09, "C12–O13": 1.16, "Nb1–C14": 2.09, "C14–O15": 1.16}, "bader_charge_e": -0.2, "bader_charges_e": {"Nb1": 1.11, "C2": -0.11, "C4": -0.03, "C6": -0.01, "C8": -0.28, "C10": -0.3, "C12": 0.71, "O13": -1.13, "C14": 0.71, "O15": -1.11}, "work_function_eV": {"clean": 4.98, "with_it": 4.83}, "d_band_centre_of_the_bonded_atoms_when_clean_eV": 0.6, "largest_move_of_a_slab_atom_Å": 0.31, "wavenumbers_cm-1": "47i 49 60 70 86 97 106 113 136 146 154 172 197 356 388 398 430 452 484 544 567 717 764 769 797 818 840 896 926 992 1035 1058 1092 1214 1264 1327 1407 1425 1885 1919 2817 3059 3105 3127 3148", "structure_Å": "Nb1 0.00 0.00 0.88; C2 -1.50 -4.51 1.82; H3 -2.06 -5.45 1.70; C4 -0.39 -4.32 2.66; H5 0.16 -5.11 3.17; C6 -0.13 -2.95 2.78; H7 0.64 -2.51 3.41; C8 -1.04 -2.23 1.95; H9 -1.46 -1.24 2.24; C10 -1.92 -3.24 1.32; H11 -2.94 -3.03 1.02; C12 1.71 -0.59 1.94; O13 2.59 -0.80 2.66; C14 0.18 1.64 2.17; O15 0.31 2.55 2.87; Nb(s) -1.43 -0.18 -1.63; Nb(s) 1.64 -1.36 -1.17; Si(s) -0.35 2.18 -0.58; Si(s) 2.22 1.16 -0.29; Si(s) -0.71 -2.35 -0.36"}}, "notes": ["Whatever has over nine atoms other than H is in a wider cell than the rest. Each energy is taken against its own cell's clean slab."], "run_times": ["a search for a fragment's poses with the learned potential PET-MAD (131 atoms): 1,388 s on 16 vCPUs (AMD EPYC).", "a search for a step's saddles with the learned potential PET-MAD (131 atoms): 2,673 s on 16 vCPUs (AMD EPYC).", "rev-vdW-DF2 search for a saddle and its ends in our DFT code, with the learned potential PET-MAD choosing the steps (131 atoms): 4,663 s on 16 vCPUs (Intel Xeon).", "rev-vdW-DF2 relaxation of a slab in our DFT code (116 atoms): 73 s on 16 vCPUs (AMD EPYC).", "rev-vdW-DF2 single point on a slab in our DFT code, with a search for lower electronic states, 3 runs (116 to 131 atoms): 48 to 691 s each on 16 vCPUs (AMD EPYC, Intel Xeon).", "r²SCAN+rVV10 single point on a slab in our DFT code, with a search for lower electronic states, 2 runs (116 to 131 atoms): 156 to 389 s each on 16 vCPUs (AMD EPYC, Intel Xeon).", "optB88-vdW single point on a slab in our DFT code, with a search for lower electronic states, 2 runs (116 to 131 atoms): 54 to 114 s each on 16 vCPUs (AMD EPYC, Intel Xeon).", "RPBE single point on a slab in our DFT code, with a search for lower electronic states, 2 runs (116 to 131 atoms): 42 to 45 s each on 16 vCPUs (AMD EPYC).", "searches for saddles and their ends with a learned potential, and not DFT (131 atoms): 54 s on one shared H100.", "rev-vdW-DF2 force constants of an adsorbate by finite differences in our DFT code, 3 runs (131 atoms): 717 to 2,417 s each on 16 vCPUs (AMD EPYC, Intel Xeon)."]}